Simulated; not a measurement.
{"formula": "Ca6Si2ON", "space_group": "Fm-3m", "property": "relaxed structure and formation energy", "method": {"name": "r²SCAN", "program": "dft", "known_error": "On compounds other than oxides and halides in our tests, it missed measured formation enthalpies by 0.06 eV per atom and volumes by 1.6% on average. Its competing phases and elements may have used any of our builds. Put on one zero, their energies agreed within 0.13 meV per atom in nine of ten, but about one magnetic run in fifty ended in another state."}, "notes": ["A learned potential took the relaxation's first steps, and DFT finished it. No distortion of lower symmetry was looked for, except any that an order of spins or orbitals brings, so the crystal may be unstable against one.", "The hull is built from a list of measured and predicted phases of these elements, in the same method. Most of those were relaxed by a learned potential and then loosely by DFT, which in a few left the potential's cell as it was.", "The states at the Fermi level are averaged over about 0.1 eV.", "The formation energy is relative to fcc Ca, diamond Si, O₂ molecules and N₂ molecules.", "Our list of phases has no other structure of this formula, so none was compared."], "structure": {"cell": {"a": 9.473}, "sites": [["Ca", "24e", 0.2518, 0, 0], ["Si", "8c", 0.25, 0.25, 0.25], ["O", "4a", 0, 0, 0], ["N", "4b", 0.5, 0.5, 0.5]], "relaxed_in": "r²SCAN", "before_relaxation": {"source": "a calculated one from the Alexandria database", "space_group": "Fm-3m", "cell": {"a": 9.524}, "sites": [["Ca", "24e", 0.2519, 0, 0], ["Si", "8c", 0.25, 0.25, 0.25], ["O", "4a", 0, 0, 0], ["N", "4b", 0.5, 0.5, 0.5]]}}, "values": {"formation_energy_eV_per_atom": -1.216, "energy_above_hull_meV_per_atom": 19, "cohesive_energy_eV_per_atom": 4.16, "band_gap_eV": 0.0, "states_at_fermi_level_per_eV_per_atom": 0.49, "unenhanced_sommerfeld_coefficient_mJ_per_K2_per_mol_of_atoms": 1.16, "density_g_per_cm3": 2.55, "volume_Å3_per_atom": 21.25, "magnetic_order": "none", "dimensions_of_bonding": 3, "is_polar": false, "nearest_neighbours_Å": {"Ca–N": 2.35, "Ca–O": 2.38, "Ca–Si": 3.35}, "neighbours": {"Ca": "1 N at 2.35 Å, 1 O at 2.38 Å (N–Ca–O 180°), 8 Ca (4 at 3.33 and 4 at 3.37 Å) and 4 Si at 3.35 Å", "Si": "12 Ca at 3.35 Å [cuboctahedron]", "O": "6 Ca at 2.38 Å [OCa₆ octahedron]", "N": "6 Ca at 2.35 Å [NCa₆ octahedron]"}, "lowest_mixture_of_other_formulas": [{"formula": "Ca3SiO", "space_group": "Imma", "share_of_atoms": 0.5, "formation_energy_eV_per_atom": -1.64, "structure_is_from": "the Materials Project"}, {"formula": "Ca2Si", "space_group": "Pnma", "share_of_atoms": 0.245, "formation_energy_eV_per_atom": -0.544, "structure_is_from": "the Materials Project"}, {"formula": "Ca2N", "space_group": "R-3m", "share_of_atoms": 0.136, "formation_energy_eV_per_atom": -0.897, "structure_is_from": "the Materials Project"}, {"formula": "Ca5Si2N6", "space_group": "C2/c", "share_of_atoms": 0.118, "formation_energy_eV_per_atom": -1.348, "structure_is_from": "the Materials Project"}], "energy_above_that_mixture_meV_per_atom": 19}, "notes_on_the_results": {"notes": ["No lower state came from starting with parallel or opposed spins."]}, "run_times": {"relaxation_and_ground_state": ["The learned potential PET-MAD, first guess at the structure, which DFT may not use (10 atoms): 15 s on 4 vCPUs (AMD EPYC).", "r²SCAN single point, 5 runs (10 atoms): from 6 s (6×6×6 k-mesh, light settings) to 13 s (6×6×6 k-mesh, spin-polarised, light settings) on 4 vCPUs (AMD EPYC), summing to 54 s.", "r²SCAN single point, 2 runs (20 atoms, 108 k-points, spin-polarised, light settings): 12 to 16 s each on 16 vCPUs (AMD EPYC).", "r²SCAN relaxation (10 atoms, 6×6×6 k-mesh, 5 steps): 13 s on 4 vCPUs (AMD EPYC).", "r²SCAN relaxation (10 atoms, 432 k-points, 2 steps): 6 s on 16 vCPUs (AMD EPYC).", "r²SCAN single point with band energies (10 atoms, 6×6×6 k-mesh, bands at 45 k-points): 14 s on 4 vCPUs (AMD EPYC).", "Together these used 15 vCPU-minutes."]}}